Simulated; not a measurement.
{"formula": "GdTa3O9", "space_group": "P2_1/m", "property": "surface energy and band edges", "of": {"face": "(1 0 -1)", "termination": "2 O, with Gd at 0.16 Å and O at 1.46 Å beneath it as cut"}, "method": {"name": "r²SCAN on a slab, with HSE06 for the band edges that are marked so", "program": "dft", "known_error": "Magnets with a gap are untested, and on ten faces of other crystals ionisation energies were on average 0.8 eV too low in r²SCAN and 0.4 eV off in HSE06, and up to 1.7 and 1.1 too low."}, "notes": ["The slab was started in the crystal's magnetic order, and no other was tried at the face.", "The band edges are the crystal's own, and leave out the face's states in the gap.", "The moments are sizes, for each element's outermost atoms, however deep those lie. Each is within a sphere whose radius is about 0.4 of its atom's shortest bond, so a change in that bond at the face changes the value by that alone.", "The cut isn't flat, but goes round some atoms.", "The cut breaks 11.1 Gd–O (2.37 to 2.50 Å) and 5.6 Ta–O (2.02 Å) bonds per nm², for the two new faces together.", "The slab's atoms weren't shaken in DFT, so any distortion that orders the orbitals at the face may have been missed. In our tests with a U on six faces whose ions have a choice of orbitals, shaking lowered two surface energies, by 12 and 23%.", "The slab is bare and stoichiometric. A learned potential (PET-OMat, with Tb for Gd) chose its cut and starting positions, from which r²SCAN relaxed it, with its middle held. A reconstruction may have been missed.", "The values leave out spin–orbit coupling.", "The remaining notes are on the crystal's structure and ground state.", "In a wide-gap oxide of Ti, V, Nb, Ta, Mo or W, the gap in r²SCAN is typically 0 to 15% below the measured edge of absorption, by our tests.", "r²SCAN can choose the wrong magnetic order, or give one to a crystal that really has none."], "caution": "The crystal's structure or ground state is in some doubt; see the notes after the results.", "structure": {"cell": {"a": 5.313, "b": 7.485, "c": 8.223, "beta": 92.44}, "sites": [["Gd", "2e", 0.0338, 0.25, 0.4349], ["Ta", "2a", 0, 0, 0], ["Ta", "4f", 0.4729, 0.0074, 0.6984], ["O", "2e", 0.0947, 0.25, 0.9807], ["O", "2e", 0.3422, 0.25, 0.657], ["O", "2e", 0.4295, 0.25, 0.3122], ["O", "4f", 0.1506, 0.5613, 0.7855], ["O", "4f", 0.2616, 0.5409, 0.467], ["O", "4f", 0.3226, 0.5536, 0.1204]], "relaxed_in": "r²SCAN", "starting_structure": "a calculated one from the Materials Project", "slab": {"atoms": 130, "thickness_A": 22.7, "surface_cell": {"a": 7.48, "b": 9.6, "gamma": 90.0}}}, "values": {"surface_energy_J_per_m2": 1.19, "ionisation_energy_eV": 6.3, "electron_affinity_eV": 2.45, "ionisation_energy_hse06_eV": 7.05, "electron_affinity_hse06_eV": 2.16, "gap_at_face_eV": 3.51, "filled_surface_states_above_valence_top_eV": 0.34, "tensile_surface_stress_averaged_over_directions_N_per_m": -0.7, "outer_atoms_move_out_from_slab_middle_A": {"O": -0.02}, "moment_within_spheres_of_topmost_atoms_μB": {"Gd": 6.78}, "their_moment_within_spheres_in_the_crystal_μB": {"Gd": 6.89}}, "ground_state": {"method": "r²SCAN", "program": "dft", "energy_above_hull_meV_per_atom": 0, "magnetic_order": "antiferromagnetic", "kind_of_order_is_decided_in_this_method": false}, "notes_on_the_results": {"notes": ["Another cut of this face gives 1.2 J/m².", "The remaining notes are on the crystal's structure and ground state.", "Learned potentials relaxed some other structures of this formula and put them higher, and DFT didn't calculate them, so one may still be lower.", "The magnetic order is undecided, since the lowest states are too close to rank with confidence."]}, "run_times": {"this_property": ["The learned potential PET-OMat, first guess at the structure, which DFT may not use (26 atoms): 11 s on 4 vCPUs (AMD EPYC).", "The learned potential PET-OMat, screening and relaxations of candidate slabs, 4 runs: from 2.0 min (at most 96 atoms, 1 face) to 8.5 min (at most 200 atoms, 5 faces) on 16 vCPUs (AMD EPYC), summing to 19 min.", "r²SCAN relaxation in a fixed cell, 10 runs (spin-polarised, cell with vacuum): from 1.8 min (52 atoms, 12 k-points, 7 steps) to 11 min (156 atoms, 6 k-points, 8 steps) on 16 vCPUs (AMD EPYC), summing to 56 min.", "r²SCAN single point, 17 runs (spin-polarised): from 19 s (26 atoms, 36 k-points) to 4.4 min (156 atoms, 6 k-points, cell with vacuum) on 16 vCPUs (AMD EPYC), summing to 31 min.", "r²SCAN single point (26 atoms, 48 k-points, spin-polarised): 83 s on 4 vCPUs (AMD EPYC).", "r²SCAN single point with band energies, 5 runs (spin-polarised, cell with vacuum): from 3.1 min (78 atoms, 12 k-points, bands at 22 k-points) to 10 min (156 atoms, 6 k-points, bands at 14 k-points) on 16 vCPUs (AMD EPYC), summing to 35 min.", "r²SCAN single point with band energies, 2 runs (26 atoms, bands at 1 k-point, spin-polarised): 31 s (16 k-points) and 40 s (24 k-points) on 4 vCPUs (AMD EPYC).", "HSE06 single point with band energies (26 atoms, 16 k-points, bands at 3 k-points, spin-polarised): 84 s on 16 vCPUs (AMD EPYC).", "HSE06 single point, 4 runs (spin-polarised, cell with vacuum): from 59 min (104 atoms, 2 k-points) to 83 min (78 atoms, 4 k-points) on 32 vCPUs (AMD EPYC), summing to 4.5 h.", "HSE06 single point (52 atoms, 6 k-points, spin-polarised, cell with vacuum): 35 min on 16 vCPUs (AMD EPYC).", "Together these used 192 vCPU-hours.", "These runs were for 5 cuts of its faces together."]}}